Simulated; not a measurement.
{"property": "hyperfine couplings of a paramagnetic defect, as ESR and ENDOR would see them", "host": "α-Al₂O₃", "formula": "Al2O3", "defect": "C on a site of Al next to Ca on a site of Al", "symbol": "C_Al–Ca_Al", "charge": -1, "spin_S": "1/2", "method": "Every coupling is calculated by DFT, and not measured, in the plane-wave PAW program VASP 6.6.1 (a patched build), with the tensors as in Szász, Hornos, Marsman and Gali (Phys. Rev. B 88, 075202). Each is under its method's name: the screened hybrid HSE06; DD-PBE0, an unscreened hybrid with a share of 1/ε∞ = 0.322 of exact exchange (with ε∞ from r²SCAN in our DFT code); the meta-GGA r²SCAN; or the GGA PBEsol. With less exact exchange a trapped carrier tends to spread further. The cell has 190 sites, on r²SCAN's lattice from our DFT code, with the Γ point alone, a cutoff of 400 eV and the PAW files Al_GW, C, Ca_sv_GW and O. The starting structure and the spin came from an earlier search over sites, shapes and spins, in r²SCAN and HSE06 in our DFT code. HSE06 relaxed it at that spin, aiming at forces under 0.05 eV/Å. Each method was then made self-consistent at that one structure and spin, from HSE06's orbitals. The contact term includes VASP's perturbative term for the core's polarisation at C and O, which VASP finds with a GGA's potential in every method. It leaves out the frozen core's polarisation at Al and Ca. The calculation is scalar-relativistic, with no spin–orbit coupling, and so has no g shift and no orbital term. It has no vibrations either. Nuclear spins, moments and abundances are from EasySpin's table, after Stone (IAEA INDC(NDS)-0658 and 0650).", "lab_check": "For nuclei other than transition-metal guests' own, the method passed its check against 73 measured couplings of 45 centres: HSE06's median error in a coupling's size was 7%, with 65 within 30%. DD-PBE0's was 7%, r²SCAN's 10% and PBEsol's 19%. HSE06's median error in 16 measured quadrupole couplings' sizes was 8%, and 58 of 71 centres had the point group of their source's model. Signs weren't checked, and many of the measured values were read from abstracts or from others' tables. Another 8 measured centres have no finished calculation.", "known_error": "In tests in HSE06 on a few centres, the largest coupling of the atom with the most spin changed by up to 7% in a cell twice as large (5 centres, in SiC, AlN, Si₃N₄ and HfO₂), by up to 3% with a higher cutoff and finer grids (9 centres), and by under 1% when relaxed further (10). In the first two of those tests, weaker couplings changed by up to 11% and 6%. All of those were at the Γ point. For five more centres in smaller cells of InGaZnO₄, In₂O₃ and ZnO, three of them at a mean-value point, the higher cutoff and finer grids changed none by over 4%. In narrower gaps the spin reaches further, and the errors are larger: for Se⁺ in Si, in PBEsol, 512 sites on a mesh changed the nearest Si's coupling by about 20%, and a weaker one by over a factor of two. Each PAW file was tested on a few small radicals or free ions, against all-electron X2C in PySCF in the same functional, with the coupling's operator by our own code. Each isotope below has VASP's error in a for the worst test with s-like spin, and for the worst with pure p or d spin, whose a comes from polarisation alone, where there was such a test. Those errors are percentages of the all-electron HSE06 value, and a positive one lies on the side away from zero. With p or d spin, much of r²SCAN's and PBEsol's difference from HSE06 in a is this error in the core's treatment, so b and the atoms' spins compare the functionals more fairly. The field gradients weren't tested in that way. Quadrupole couplings of B, Zn, Ga, Ge and In may be somewhat off. Searching 61 defects again, with three times the random moves, found a lower state at 7 of their 183 stable charges (4%).", "definitions": "Couplings are for H = S·A·I, with the state's whole spin S, and include the sign of the isotope's magnetic moment. The isotropic part a is the contact term. The axial part b is half of the dipolar principal value of largest size, so an axial tensor has a + 2b along its axis and a − b across it. At g = 2, 28.0 MHz splits a line by 1 mT. Vzz is the electric field gradient's principal value of largest size, and η is |Vxx − Vyy|/|Vzz|. In the methods other than HSE06, b and Vzz are from the principal values whose axes lie nearest to HSE06's. An atom's spin is the net spin, in electrons, of all the space that is nearer to it than to any other atom, so a vacancy's is shared among its neighbours. The parts by angular momentum are those within its PAW sphere, which misses much of a diffuse orbital and can take in some of a neighbour's. Places are in Å from the defect's middle. They and the axes are in the Cartesian frame of the primitive cell below. A small v is a vacancy.", "notes": ["The quadrupole coupling of Al may be somewhat too small, through its PAW file."], "structure_in_HSE06": {"in_words": "One Ca lies 0.36 Å from a 6-fold site of Al, with 6 O at 2.06 to 2.37 Å. One C lies 0.83 Å from a 6-fold site of Al, with 3 O at 1.34 to 1.43 Å. Those two atoms are 3.18 Å apart.", "atoms_as_element_x_y_z_spin": ["Ca -0.40 1.40 -0.65 0.00", "C 0.40 -1.40 0.65 0.70", "O 0.72 -0.28 -0.01 0.07", "O 0.54 -2.58 0.02 0.07", "O 1.12 -1.30 1.89 0.05", "O -2.38 1.42 -0.10 0.00", "O 0.44 3.25 -0.10 0.00", "O -1.21 0.21 -2.40 0.00", "O 1.15 1.45 -2.38 0.00", "O -1.14 2.85 -2.38 0.00", "Al 2.12 0.21 1.16 0.00", "O -1.17 -2.58 2.17 0.03"]}, "spin_on_all_atoms_by_element": {"HSE06": {"Al": 0.03, "C": 0.7, "Ca": 0.0, "O": 0.27}, "DD-PBE0": {"Al": 0.03, "C": 0.71, "Ca": 0.0, "O": 0.26}, "r²SCAN": {"Al": 0.03, "C": 0.7, "Ca": 0.0, "O": 0.26}, "PBEsol": {"Al": 0.04, "C": 0.65, "Ca": 0.0, "O": 0.3}}, "isotopes": {"¹³C": {"I": "1/2", "γ/2π_MHz/T": 10.708, "natural_abundance_percent": 1.07, "tests_on_radicals": {"with s-like spin": {"all_electron_a_in_HSE06_MHz": 288, "VASP's_error_percent": {"HSE06": 1, "r²SCAN": 9, "PBEsol": 5}}, "with pure p spin": {"all_electron_a_in_HSE06_MHz": 83.2, "VASP's_error_percent": {"HSE06": 5, "r²SCAN": 40, "PBEsol": 19}}, "VASP's_error_in_b_in_HSE06_percent": 3}}, "⁴³Ca": {"I": "7/2", "γ/2π_MHz/T": -2.869, "Q_barn": -0.0408, "natural_abundance_percent": 0.135, "tests_on_radicals": {"with s-like spin": {"all_electron_a_in_HSE06_MHz": -299, "VASP's_error_percent": {"HSE06": 2, "r²SCAN": 3, "PBEsol": 3}}, "VASP's_error_in_b_in_HSE06_percent": -3}}, "¹⁷O": {"I": "5/2", "γ/2π_MHz/T": -5.774, "Q_barn": -0.0256, "natural_abundance_percent": 0.038, "tests_on_radicals": {"with s-like spin": {"all_electron_a_in_HSE06_MHz": -275, "VASP's_error_percent": {"HSE06": 3, "r²SCAN": 15, "PBEsol": 6}}, "with pure p spin": {"all_electron_a_in_HSE06_MHz": -58.8, "VASP's_error_percent": {"HSE06": 5, "r²SCAN": 69, "PBEsol": 19}}, "VASP's_error_in_b_in_HSE06_percent": 2}}, "²⁷Al": {"I": "5/2", "γ/2π_MHz/T": 11.103, "Q_barn": 0.1466, "natural_abundance_percent": 100.0, "tests_on_radicals": {"with s-like spin": {"all_electron_a_in_HSE06_MHz": 640, "VASP's_error_percent": {"HSE06": -1, "r²SCAN": -5, "PBEsol": 0}}, "with pure p spin": {"all_electron_a_in_HSE06_MHz": -118, "VASP's_error_percent": {"HSE06": 4, "r²SCAN": 11, "PBEsol": -4}}, "VASP's_error_in_b_in_HSE06_percent": 0}}}, "about_the_shells": "No symmetry was imposed on the runs. The approximate point group has those of the crystal's operations that keep the nearby atoms within 0.07 Å (0.2 Å in a flexible network, if its bonds match), and the main spins and their couplings within 15%, in HSE06 or on a mesh if one was run. Spins and tensors are averaged over it, since the supercell and its k-point often have less symmetry than the defect. Where they split like nuclei by more than that, the group found is too low. A shell is the nuclei of one element that lie about as far from the defect's middle and whose principal values match within about 5% of the largest, by symmetry or by chance. Its values are their mean, and its place, neighbours and axis are those of one of them. Only the defect's own atoms, those with the most spin and the most strongly coupled are given, and none that lies nearly as close to the defect's image in the next cell. The values are for one frozen structure, whose spin can be gathered on fewer atoms than ESR finds. A real centre that hops or tunnels between like distortions shows their average, and one on another of the host's sites may differ.", "approximate_point_group": "C1", "shells": [{"nucleus": "¹³C", "count": 1, "role": "the defect's own and the one with the most spin in HSE06", "place_Å": "0.40 -1.40 0.65", "neighbours": "3 O at 1.34 to 1.43 Å", "spin_on_each_atom": {"HSE06": 0.698, "DD-PBE0": 0.707, "r²SCAN": 0.703, "PBEsol": 0.653}, "spin_in_its_sphere_in_HSE06": {"s": 0.101, "p": 0.379}, "isotropic_a_MHz": {"HSE06": 694, "DD-PBE0": 704, "r²SCAN": 748, "PBEsol": 641}, "core's_part_of_a_in_HSE06_MHz": -72.4, "axial_b_MHz": {"HSE06": 75.1, "DD-PBE0": 76.2, "r²SCAN": 77.1, "PBEsol": 68.7}, "principal_values_in_HSE06_MHz": [844, 620, 618], "axis_of_b_in_HSE06": "0.96 -0.07 -0.28"}, {"nucleus": "⁴³Ca", "count": 1, "role": "the defect's own", "place_Å": "-0.40 1.40 -0.65", "from_the_nearest_atom_with_the_most_spin_Å": 3.18, "neighbours": "6 O at 2.06 to 2.37 Å", "spin_on_each_atom": {"HSE06": 0.003, "DD-PBE0": 0.003, "r²SCAN": 0.003, "PBEsol": 0.004}, "spin_in_its_sphere_in_HSE06": {"s": 0.001, "d": 0.003}, "isotropic_a_MHz": {"HSE06": -1.7, "DD-PBE0": -1.57, "r²SCAN": -1.61, "PBEsol": -2.32}, "axial_b_MHz": {"HSE06": -0.37, "DD-PBE0": -0.36, "r²SCAN": -0.35, "PBEsol": -0.44}, "principal_values_in_HSE06_MHz": [-2.45, -1.34, -1.32], "axis_of_b_in_HSE06": "-0.10 0.87 -0.49", "quadrupole_coupling_eQVzz/h_MHz": {"HSE06": -4.29, "DD-PBE0": -4.32, "r²SCAN": -4.31, "PBEsol": -4.23}, "η_in_HSE06": 0.23}, {"nucleus": "¹⁷O", "count": 1, "place_Å": "0.72 -0.28 -0.01", "from_the_nearest_atom_with_the_most_spin_Å": 1.34, "neighbours": "1 C at 1.34 Å, 2 Al at 1.89 to 2.10 Å and 1 Ca at 2.11 Å", "spin_on_each_atom": {"HSE06": 0.07, "DD-PBE0": 0.069, "r²SCAN": 0.067, "PBEsol": 0.077}, "spin_in_its_sphere_in_HSE06": {"s": 0.004, "p": 0.046}, "isotropic_a_MHz": {"HSE06": -41.1, "DD-PBE0": -41.4, "r²SCAN": -46.8, "PBEsol": -38.3}, "core's_part_of_a_in_HSE06_MHz": 8.45, "axial_b_MHz": {"HSE06": -13.8, "DD-PBE0": -13.7, "r²SCAN": -13.7, "PBEsol": -13.7}, "principal_values_in_HSE06_MHz": [-68.6, -28.0, -26.6], "axis_of_b_in_HSE06": "0.96 -0.02 -0.26", "quadrupole_coupling_eQVzz/h_MHz": {"HSE06": -8.81, "DD-PBE0": -8.91, "r²SCAN": -8.82, "PBEsol": -8.29}, "η_in_HSE06": 0.21}, {"nucleus": "¹⁷O", "count": 1, "place_Å": "0.54 -2.58 0.02", "from_the_nearest_atom_with_the_most_spin_Å": 1.35, "neighbours": "1 C at 1.35 Å and 2 Al at 1.89 to 2.08 Å", "spin_on_each_atom": {"HSE06": 0.065, "DD-PBE0": 0.064, "r²SCAN": 0.063, "PBEsol": 0.069}, "spin_in_its_sphere_in_HSE06": {"s": 0.004, "p": 0.042}, "isotropic_a_MHz": {"HSE06": -38.9, "DD-PBE0": -39.3, "r²SCAN": -46.2, "PBEsol": -35.9}, "core's_part_of_a_in_HSE06_MHz": 7.7, "axial_b_MHz": {"HSE06": -12.7, "DD-PBE0": -12.7, "r²SCAN": -12.9, "PBEsol": -12.2}, "principal_values_in_HSE06_MHz": [-64.3, -26.5, -25.8], "axis_of_b_in_HSE06": "0.90 -0.35 -0.26", "quadrupole_coupling_eQVzz/h_MHz": {"HSE06": -8.22, "DD-PBE0": -8.31, "r²SCAN": -8.18, "PBEsol": -7.71}, "η_in_HSE06": 0.59}, {"nucleus": "¹⁷O", "count": 1, "place_Å": "1.12 -1.30 1.89", "from_the_nearest_atom_with_the_most_spin_Å": 1.43, "neighbours": "1 C at 1.43 Å and 3 Al at 1.91 to 2.11 Å", "spin_on_each_atom": {"HSE06": 0.052, "DD-PBE0": 0.051, "r²SCAN": 0.051, "PBEsol": 0.054}, "spin_in_its_sphere_in_HSE06": {"s": 0.004, "p": 0.032}, "isotropic_a_MHz": {"HSE06": -36.7, "DD-PBE0": -36.8, "r²SCAN": -43.2, "PBEsol": -35.1}, "core's_part_of_a_in_HSE06_MHz": 5.74, "axial_b_MHz": {"HSE06": -10.3, "DD-PBE0": -10.3, "r²SCAN": -10.4, "PBEsol": -9.68}, "principal_values_in_HSE06_MHz": [-57.2, -27.4, -25.5], "axis_of_b_in_HSE06": "0.99 -0.03 0.13", "quadrupole_coupling_eQVzz/h_MHz": {"HSE06": -7.53, "DD-PBE0": -7.6, "r²SCAN": -7.49, "PBEsol": -7.13}, "η_in_HSE06": 0.27}, {"nucleus": "²⁷Al", "count": 1, "place_Å": "2.11 -2.60 -1.05", "from_the_nearest_atom_with_the_most_spin_Å": 2.7, "neighbours": "6 O at 1.83 to 1.97 Å", "spin_on_each_atom": {"HSE06": 0.01, "DD-PBE0": 0.009, "r²SCAN": 0.01, "PBEsol": 0.011}, "spin_in_its_sphere_in_HSE06": {"s": 0.004, "p": 0.004, "d": 0.002}, "isotropic_a_MHz": {"HSE06": 32.5, "DD-PBE0": 31.0, "r²SCAN": 34.2, "PBEsol": 40.0}, "axial_b_MHz": {"HSE06": 2.36, "DD-PBE0": 2.32, "r²SCAN": 2.35, "PBEsol": 2.46}, "principal_values_in_HSE06_MHz": [37.2, 30.4, 29.9], "axis_of_b_in_HSE06": "0.77 0.02 -0.63", "quadrupole_coupling_eQVzz/h_MHz": {"HSE06": -1.23, "DD-PBE0": -1.25, "r²SCAN": -1.18, "PBEsol": -1.17}, "η_in_HSE06": 0.95}, {"nucleus": "¹⁷O", "count": 1, "place_Å": "-1.17 -2.57 2.17", "from_the_nearest_atom_with_the_most_spin_Å": 2.48, "neighbours": "3 Al at 1.78 to 1.85 Å", "spin_on_each_atom": {"HSE06": 0.028, "DD-PBE0": 0.028, "r²SCAN": 0.029, "PBEsol": 0.034}, "spin_in_its_sphere_in_HSE06": {"s": 0.002, "p": 0.02}, "isotropic_a_MHz": {"HSE06": -15.8, "DD-PBE0": -16.0, "r²SCAN": -17.7, "PBEsol": -15.2}, "core's_part_of_a_in_HSE06_MHz": 3.25, "axial_b_MHz": {"HSE06": -4.7, "DD-PBE0": -4.6, "r²SCAN": -5.0, "PBEsol": -5.28}, "principal_values_in_HSE06_MHz": [-25.2, -11.1, -11.0], "axis_of_b_in_HSE06": "-0.34 -0.59 0.74", "quadrupole_coupling_eQVzz/h_MHz": {"HSE06": 3.81, "DD-PBE0": 3.83, "r²SCAN": 3.64, "PBEsol": 3.5}, "η_in_HSE06": 0.49}, {"nucleus": "²⁷Al", "count": 1, "place_Å": "2.08 0.12 -1.57", "from_the_nearest_atom_with_the_most_spin_Å": 3.16, "neighbours": "6 O at 1.80 to 2.10 Å", "spin_on_each_atom": {"HSE06": 0.007, "DD-PBE0": 0.007, "r²SCAN": 0.007, "PBEsol": 0.009}, "spin_in_its_sphere_in_HSE06": {"s": 0.002, "p": 0.003, "d": 0.001}, "isotropic_a_MHz": {"HSE06": 15.0, "DD-PBE0": 13.8, "r²SCAN": 16.4, "PBEsol": 21.6}, "axial_b_MHz": {"HSE06": 1.67, "DD-PBE0": 1.63, "r²SCAN": 1.69, "PBEsol": 1.84}, "principal_values_in_HSE06_MHz": [18.4, 13.4, 13.3], "axis_of_b_in_HSE06": "-0.61 -0.22 0.76", "quadrupole_coupling_eQVzz/h_MHz": {"HSE06": 5.52, "DD-PBE0": 5.59, "r²SCAN": 5.26, "PBEsol": 5.22}, "η_in_HSE06": 0.23}], "agreement_between_methods": {"about": "Each is against HSE06. The overlap is 1 − Σ|s − s′|/Σ(|s| + |s′|) over all atoms, and is 1 where their spins are the same. The counts and the mean are over the shells above that have a principal value of 5 MHz or more in HSE06, and the mean is of the changes' sizes, in the principal value whose axis lies nearest to that of HSE06's largest.", "DD-PBE0": {"overlap_of_the_atoms'_spins": 0.99, "shells_with_the_same_sign_of_a": "7 of 7", "same_strongest_shell": true, "mean_change_in_the_largest_principal_value_percent": 2}, "r²SCAN": {"overlap_of_the_atoms'_spins": 0.99, "shells_with_the_same_sign_of_a": "7 of 7", "same_strongest_shell": true, "mean_change_in_the_largest_principal_value_percent": 9}, "PBEsol": {"overlap_of_the_atoms'_spins": 0.96, "shells_with_the_same_sign_of_a": "7 of 7", "same_strongest_shell": true, "mean_change_in_the_largest_principal_value_percent": 12}}, "host_crystal": {"space_group": "R-3c", "primitive_cell_Å": ["-4.7596 0.0000 0.0000", "2.3798 -4.1219 0.0000", "-2.3798 1.3740 4.3321"], "supercell_matrix": [[-2, -3, -1], [0, 2, -1], [3, 0, -1]], "nearest_image_Å": 12.7}, "run_times": ["a rough start in PBEsol or PBEsol+U, an HSE06 relaxation, and the couplings in HSE06 and then in the three other methods, in VASP (190 atoms): 6,896 s on 16 vCPUs (AMD EPYC)."]}